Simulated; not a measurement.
{"formula": "Mn3O2F4", "space_group": "P2_1/c", "property": "band gap", "method": {"name": "HSE06, without phonons or spin–orbit coupling", "program": "dft", "known_error": "In our tests on 44 magnetic insulators of 3d metals, HSE06 missed the measured gap, mostly an edge of absorption, by 0.7 eV on average, and was usually too wide."}, "notes": ["The least direct gap is taken within one spin.", "HSE06 can hold up moments and open a false gap in a compound that is really a metal, as many with one d electron or a mixed valence are.", "Coordinates of k are in the reciprocal axes of the conventional cell.", "The remaining notes are on the crystal's structure and ground state.", "r²SCAN+U can choose the wrong magnetic order, or give one to a crystal that really has none."], "caution": "The crystal's structure or ground state is in some doubt; see the notes after the results.", "values": {"band_gap_eV": 0.6, "gap_type": "indirect", "valence_top_at": "zone-boundary point k = (0.5, 0, 0)", "conduction_bottom_at": "Γ", "least_direct_gap_eV": 0.7, "least_direct_gap_at": "Γ", "sizes_of_the_largest_moments_within_atomic_spheres_μB": {"Mn": 4.09}}, "structure": {"cell": {"a": 4.712, "b": 4.585, "c": 10.596, "beta": 114.76}, "sites": [["Mn", "2a", 0, 0, 0], ["Mn", "4e", 0.3606, 0.0216, 0.3248], ["O", "4e", 0.361, 0.6737, 0.6677], ["F", "4e", 0.0546, 0.7353, 0.3359], ["F", "4e", 0.3066, 0.1979, 0.486]], "relaxed_in": "r²SCAN+U (U = 1.7 eV on Mn)", "starting_structure": "a calculated one from the Materials Project"}, "ground_state": {"method": "r²SCAN+U", "program": "dft", "energy_above_hull_meV_per_atom": 34, "band_gap_eV": 0.0, "magnetic_order": "ferromagnetic", "kind_of_order_is_decided_in_this_method": false}, "notes_on_the_results": {"notes": ["Both edges belong to the majority spin.", "The structure was relaxed as a metal's, since r²SCAN+U leaves it no gap.", "The remaining notes are on the crystal's structure and ground state.", "The crystal's relaxation began in space group P-1 with 18 atoms in the primitive cell, and ended within 0.03 Å of the higher symmetry of space group P2_1/c.", "The crystal comes out as a metal with its U, which suits insulators: a U favours moments, and an order of charges or orbitals that would open a gap can be missed."]}, "run_times": {"this_property": ["HSE06 single point with band energies, 3 runs (18 atoms, 64 k-points, spin-polarised): from 62 s (bands at 5 k-points) to 72 s (bands at 3 k-points) on 16 vCPUs (AMD EPYC), summing to 3.3 min.", "PBEsol+U single point, 2 runs (18 atoms, 12 k-points, spin-polarised): 7 to 9 s each on 4 vCPUs (AMD EPYC).", "PBEsol+U search for the lowest filling of the orbitals (18 atoms, 12 k-points, spin-polarised, light settings): 10 s on 4 vCPUs (AMD EPYC).", "Together these used 55 vCPU-minutes."]}}